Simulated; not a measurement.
{"formula": "Hf2Pd2InSb", "space_group": "I-42d", "property": "surface energy and band edges", "of": {"face": "(0 0 1)", "termination": "half a plane of Pd, with Hf2InSb at 1.59 Å beneath it as cut"}, "method": {"name": "r²SCAN on a slab, with HSE06 for the band edges that are marked so", "program": "dft", "known_error": "In our tests on ten faces, ionisation energies were on average 0.4 eV off in HSE06 and 0.8 in r²SCAN, and up to 1.1 and 1.7 too low (MgO), and seven faces' affinities 0.3 and 0.4 eV off on average, and up to 0.9 and 1.2; the surface energy is untested."}, "notes": ["The band edges given are the crystal's own.", "The surface stress is rough: in our test on one face of a metal, it went from 0.8 to 1.9 N/m with the mesh and the thickness.", "The cut leaves half of one plane on each side, and a face that ends in a whole plane can have very different values.", "The slab is bare and stoichiometric. A learned potential (PET-OMat) chose its cut and starting positions, from which r²SCAN relaxed it, with its middle held. A reconstruction may have been missed.", "The values leave out spin–orbit coupling.", "The remaining notes are on the crystal's structure and ground state.", "In an intermetallic compound, boride, carbide or silicide of a transition metal, the gap in r²SCAN can be too wide as well as too narrow."], "caution": "Some of these results are doubtful; see the notes after them.", "structure": {"cell": {"a": 6.318, "c": 12.691}, "sites": [["Hf", "8c", 0, 0, 0.2449], ["Pd", "8d", 0.2566, 0.25, 0.125], ["In", "4a", 0, 0, 0], ["Sb", "4b", 0, 0, 0.5]], "relaxed_in": "r²SCAN", "starting_structure": "a calculated one from the Open Quantum Materials Database", "slab": {"atoms": 36, "thickness_A": 19.0, "surface_cell": {"a": 6.32, "b": 6.32, "gamma": 90.0}}}, "values": {"surface_energy_J_per_m2": 1.72, "ionisation_energy_eV": 4.29, "electron_affinity_eV": 3.83, "ionisation_energy_hse06_eV": 4.34, "electron_affinity_hse06_eV": 3.79, "work_function_eV": 3.86, "gap_at_face_eV": 0.0, "tensile_surface_stress_averaged_over_directions_N_per_m": 1.7, "outer_atoms_move_out_from_slab_middle_A": {"Pd": -0.27}}, "ground_state": {"method": "r²SCAN", "program": "dft", "energy_above_hull_meV_per_atom": 0, "magnetic_order": "none"}, "notes_on_the_results": {"notes": ["The face has states of its own at the Fermi level. Moments or a larger reconstruction could open a gap and lower the energy.", "HSE06 was run on a mesh that is coarse for a slab with no gap, so its band edges are less sure.", "The cut breaks 10.0 Hf–Pd (2.73 to 2.75 Å), 5.0 Hf–In (3.11 Å), 5.0 Hf–Sb (3.24 Å), 5.0 Pd–In (2.76 Å) and 5.0 Pd–Sb (2.72 Å) bonds per nm², for the two new faces together.", "Another cut of this face gives 1.79 J/m², as the mean of its two sides."]}, "run_times": {"this_property": ["The learned potential PET-OMat, first guess at the structure, which DFT may not use (12 atoms): 10 s on 4 vCPUs (AMD EPYC).", "The learned potential PET-OMat, screening and relaxations of candidate slabs, 3 runs (at most 128 atoms): from 48 s (1 face) to 4.4 min (13 faces) on 16 vCPUs, summing to 6.0 min.", "r²SCAN relaxation in a fixed cell, 13 runs (cell with vacuum): from 36 s (24 atoms, 16 k-points, 5 steps) to 3.2 min (72 atoms, 18 k-points, 4 steps) on 16 vCPUs, summing to 17 min.", "r²SCAN single point, 19 runs: from 17 s (48 atoms, 6 k-points, cell with vacuum) to 3.8 min (72 atoms, 45 k-points, cell with vacuum) on 16 vCPUs, summing to 26 min.", "r²SCAN single point, 6 runs: from 32 s (24 atoms, 9 k-points, cell with vacuum) to 73 s (24 atoms, 60 k-points) on 4 vCPUs (AMD EPYC), summing to 4.5 min.", "HSE06 single point with band energies (12 atoms, 75 k-points, bands at 4 k-points): 1.9 min on 16 vCPUs (Intel Xeon).", "r²SCAN single point with band energies (12 atoms, 75 k-points, bands at 1 k-point): 12 s on 4 vCPUs (AMD EPYC).", "r²SCAN single point with band energies, 2 runs (cell with vacuum): 69 s (36 atoms, 20 k-points, bands at 20 k-points) and 3.3 min (72 atoms, 10 k-points, bands at 14 k-points) on 16 vCPUs (AMD EPYC).", "HSE06 single point, 5 runs (cell with vacuum): from 69 s (24 atoms, 9 k-points) to 9.9 min (48 atoms, 8 k-points) on 16 vCPUs (AMD EPYC), summing to 22 min.", "Together these used 21 vCPU-hours.", "These runs were for 5 cuts of its faces together."]}}